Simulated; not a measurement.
{"formula": "Ba2CaWO6", "space_group": "I4/m", "property": "elastic stiffness", "method": {"name": "r²SCAN, from the stresses under small strains with the atoms relaxed, at 0 K", "program": "dft", "known_error": "In our tests of r²SCAN on semiconductors and insulators without moments, the bulk modulus was typically 6% from the measured one (167 crystals), and the shear modulus 4%, mostly too high (57)."}, "notes": ["The values leave out spin–orbit coupling.", "The remaining notes are on the crystal's structure and ground state.", "In a wide-gap oxide of Ti, V, Nb, Ta, Mo or W, the gap in r²SCAN is typically 0 to 15% below the measured edge of absorption, by our tests."], "caution": "Some of these results are doubtful; see the notes after them.", "structure": {"cell": {"a": 5.928, "c": 8.441}, "sites": [["Ba", "4d", 0, 0.5, 0.25], ["Ca", "2a", 0, 0, 0], ["W", "2b", 0, 0, 0.5], ["O", "4e", 0, 0, 0.2717], ["O", "8h", 0.2443, 0.2998, 0]], "relaxed_in": "r²SCAN", "starting_structure": "a measured one from the Crystallography Open Database"}, "values": {"bulk_modulus_GPa": null, "shear_modulus_GPa": null, "young_modulus_GPa": null, "poisson_ratio": null, "elastically_stable": null, "elastic_constants_GPa": null, "density_g_per_cm3": 6.66}, "ground_state": {"method": "r²SCAN", "program": "dft", "energy_above_hull_meV_per_atom": 0, "magnetic_order": "none"}, "notes_on_the_results": {"notes": ["A strain of about 1% moves atoms by up to 0.31 Å, too far for the stresses to be taken as linear in it, so there are no reliable elastic constants. The crystal is very soft along that motion, or unstable. Atoms of the site O2, counting that element's sites in the structure's order, move furthest, one of them roughly along [1−1−1], under the strain ε₃ = −1%, ε₄ = −1.5%, ε₆ = −1.5% (x along a and y in the plane of a and b).", "A linear fit to the stresses all the same gives, in GPa, C₁₁ = 206, C₁₂ = 84.4, C₁₃ = 86.9, C₃₃ = 182, C₄₄ = 51.3, C₆₆ = 60.4, C₁₆ = −2.2 (atoms relaxed under strains of about 1%, x along a and y in the plane of a and b). Hill's mean of those gives a bulk modulus of 123 GPa and a shear modulus of 54.8 GPa. These numbers may be far off, and don't count as results."]}, "run_times": {"this_property": ["r²SCAN relaxation in a fixed cell for the elastic constants, 4 runs (10 atoms, 5×5×5 k-mesh): from 21 s (6 steps) to 62 s (17 steps) on 16 vCPUs (AMD EPYC), summing to 2.5 min."]}}